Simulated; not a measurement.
{"formula": "NiPd2F9", "space_group": "P321", "property": "lattice thermal conductivity", "of": {"temperature_K": 300}, "method": {"name": "harmonic phonons by finite displacements in r²SCAN+U", "program": "Our DFT code for the forces and phonopy 4.13 for the interpolation, with our own scripts for the force constants and sums", "known_error": "In our tests of r²SCAN, 11 of 136 crystals with a measured structure had an imaginary mode, and in 7 crystals whose lowest mode was at 20i to 73i cm⁻¹, VASP's lay within 9 cm⁻¹ of it."}, "notes": ["Its magnetic state has less symmetry than its space group, as has any distortion that comes with it, which can split modes, and where it makes two kinds of one named point, the softer is listed.", "r²SCAN can invent an imaginary mode in a magnetic metal: in our test it gave a stable ferromagnet (hcp Co) a large one, in two programs.", "The k-points can move a metal's low modes far: in our tests a denser mesh raised one by half in one metal, and made a large imaginary one real in another.", "The remaining notes are on the crystal's structure and ground state.", "r²SCAN+U can choose the wrong magnetic order, or give one to a crystal that really has none."], "caution": "Some of these results are doubtful; see the notes after them.", "structure": {"cell": {"a": 5.001, "c": 7.136}, "sites": [["Ni", "1a", 0, 0, 0], ["Pd", "2d", "1/3", "2/3", 0.3355], ["F", "3f", 0.6404, 0, 0.5], ["F", "6g", 0.0436, 0.3317, 0.1761]], "relaxed_in": "r²SCAN+U (U = 2.4 eV on Ni)", "starting_structure": "a calculated one, made by putting other elements into a structure from the Materials Project or the Crystallography Open Database and relaxing it with the learned potential PET-OMat"}, "values": {"conductivity_W_per_m_K": null}, "ground_state": {"method": "r²SCAN+U", "program": "our DFT code", "energy_above_hull_meV_per_atom": 85, "magnetic_order": "ferrimagnetic"}, "notes_on_the_results": {"notes": ["No conductivity was calculated, since the Boltzmann equation needs every phonon to be real.", "With so small a gap the electrons are smeared by 0.15 eV, as a metal's are, which can put some of them across it.", "There are imaginary modes at 1 of the 6 wavevectors that were calculated. The lowest calculated mode is 84i cm⁻¹ at Γ. It has 88% of its kinetic energy on F. F moves furthest. So the crystal, as calculated, would distort at 0 K, unless zero-point motion prevents it. Heat can make such a structure stable, which harmonic phonons can't show.", "The remaining notes are on the crystal's structure and ground state.", "A distortion to a lower symmetry strains the crystal by up to 1.4% and shifts atoms by up to 0.07 Å, which is averaged out in the structure that is given.", "The crystal has moments on Pd, which has no U, and in our tests on such compounds so narrow a gap in r²SCAN+U was typically a seventh of HSE06's."]}, "run_times": {"this_property": ["Our DFT code, r²SCAN+U single point, 166 runs (spin-polarised): from 59 s (24 atoms, 240 k-points) to 13 min (48 atoms, 120 k-points) on 16 vCPUs, summing to 12 h.", "phonopy, phonon spectrum and thermal properties from given force constants (12 atoms): 2 s on 4 vCPUs (AMD EPYC).", "phonopy, phonon density of states from given force constants (12 atoms): 1 s on 4 vCPUs (AMD EPYC).", "Together these used 195 vCPU-hours."]}}